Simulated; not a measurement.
{"material": "amorphous Sm₀.₉Nb₀.₁O₁.₆ on GaN", "family": "amorphous insulators on GaN and silicon carbide", "design": {"channel": "GaN", "host": "Sm", "guest": "Nb", "share": 0.1, "nitrogen": 0}, "what": "one cell of amorphous Sm₀.₉Nb₀.₁O₁.₆", "formula": "Nb4Sm34O61", "method": "Quenched from the melt with the learned potential PET-MAD, which also gave the vibrations, and relaxed with its cell in r²SCAN (our DFT code). The gap with vibrations is from one snapshot, so its difference from the gap at rest is noisy. A gap is at Γ. It passes over one filled level for every 20 anions, and up to as many empty ones that are spread over fewer than ten atoms. The optical permittivity is from r²SCAN in VASP.", "check_against_measurements": {"summary": "Barriers for holes were compared with 18 photoemission values from three groups, mostly of simple oxides on GaN. A change of insulator within one group's values was 0.63 eV off, against 1.03 eV for predicting no change, but among the metal oxides alone it was hardly better than predicting no change. Barriers for electrons failed the same check (1.6 eV off, no better than no change), and oxynitrides, the interface's own dipole and the other properties are unchecked.", "properties": {"barrier for holes": {"bar": "missed, with an error in a change of 0.63 eV, where 0.5 was allowed and predicting no change gives 1.03", "least_change_taken_as_resolved": "0.65 eV"}}, "failed": {"barrier for electrons": "an error in a change of 1.63 eV, against a bar of 0.50 and 1.60 for predicting no change"}}, "known_limit": "Against 12 measured cases on GaN and SiC, ten of this method's conduction edges were within about 0.8 eV, as often high as low. MgO's was about 3 eV too low, and that of an oxide of Al and Ti 1.5 eV too high. So a change in the barrier for electrons between insulators was no better than predicting none. Where our DFT code holds a lanthanide's 4f shell in the core, it uses pslibrary's PAW files with an added f projector. That projector was set by agreement with VASP, so a repeat in VASP isn't wholly independent.", "caveats": ["The learned potential treated Sm as Y. DFT has Sm with its 4f shell in the core, so the edges leave out any 4f levels.", "By our own rule, a cell is partly crystallised if its cations' strongest Bragg peak is over half a perfect crystal's. Glassy ones have 0.15 to 0.4 of it, and some lie between.", "The hybrid's gaps of these glasses can miss those of real films by about 2 eV either way. Silica's is 9.9 eV against a measured 8.9 (Afanas'ev and Stesmans, 2000), and MgO's barriers on GaN are 2.3 eV for holes and 0.1 for electrons, against a measured 1.2 and 2.8 (Supardan and colleagues, 2019)."], "quench_ps": 14.1, "partly_crystallised": false, "density_g_cm3": 6.735, "optical_permittivity_zz": 4.042, "gap_ev": {"r2scan": 3.785, "hse06": 4.782, "dielectric_dependent_pbe0": 5.499, "dielectric_dependent_pbe0_with_vibrations": 5.128}, "cations": {"Nb": {"anions_around": 5.25, "median_bond_angstrom": 1.958}, "Sm": {"anions_around": 6.294, "median_bond_angstrom": 2.358}}, "largest_force_left_ev_angstrom": 0.056, "structure_from_learned_potential": {"lattice_angstrom": [[11.424, 0.0, 0.0], [0.0, 11.424, 0.0], [0.0, 0.0, 11.424]], "sites_fractional": [["O", 0.6173, 0.5906, 0.4977], ["Sm", 0.0381, 0.4243, 0.3364], ["Sm", 0.5063, 0.282, 0.2677], ["Sm", 0.9215, 0.7427, 0.3264], ["O", 0.3432, 0.7587, 0.8782], ["O", 0.2422, 0.1245, 0.8123], ["O", 0.2574, 0.5902, 0.0735], ["Sm", 0.3007, 0.0501, 0.1955], ["Sm", 0.174, 0.7641, 0.1337], ["Sm", 0.2516, 0.844, 0.4176], ["O", 0.322, 0.3575, 0.9078], ["O", 0.3243, 0.0997, 0.5881], ["Sm", 0.4399, 0.1871, 0.7415], ["Sm", 0.7821, 0.3382, 0.8439], ["O", 0.5874, 0.738, 0.7067], ["O", 0.0985, 0.3312, 0.9826], ["O", 0.1532, 0.9009, 0.0046], ["O", 0.1592, 0.5032, 0.7526], ["Sm", 0.4575, 0.4917, 0.609], ["O", 0.1582, 0.923, 0.2641], ["Sm", 0.9743, 0.5534, 0.798], ["Nb", 0.6132, 0.5387, 0.3339], ["O", 0.4088, 0.9349, 0.0805], ["O", 0.7764, 0.5907, 0.3087], ["O", 0.7161, 0.7055, 0.0107], ["Sm", 0.4739, 0.0405, 0.4644], ["O", 0.4344, 0.1797, 0.1085], ["Sm", 0.6457, 0.6203, 0.8423], ["O", 0.8336, 0.7246, 0.5027], ["Sm", 0.8294, 0.029, 0.7944], ["O", 0.1743, 0.4179, 0.2067], ["O", 0.3604, 0.1876, 0.3529], ["Sm", 0.0431, 0.0665, 0.3281], ["O", 0.1211, 0.2126, 0.6346], ["O", 0.031, 0.6415, 0.2065], ["O", 0.5969, 0.35, 0.6396], ["O", 0.6488, 0.9491, 0.1349], ["Sm", 0.3105, 0.945, 0.9123], ["O", 0.8988, 0.4904, 0.9613], ["O", 0.6729, 0.4595, 0.9635], ["O", 0.0158, 0.9932, 0.7271], ["Sm", 0.9536, 0.2898, 0.5812], ["Sm", 0.6671, 0.8118, 0.5499], ["O", 0.6293, 0.1706, 0.3976], ["O", 0.2167, 0.4683, 0.4321], ["O", 0.3305, 0.637, 0.617], ["Nb", 0.6744, 0.2361, 0.5562], ["O", 0.5321, 0.6411, 0.2427], ["O", 0.8995, 0.8803, 0.9292], ["Nb", 0.7703, 0.8583, 0.0303], ["O", 0.416, 0.4066, 0.1481], ["O", 0.3894, 0.9512, 0.3213], ["Sm", 0.4057, 0.7908, 0.6984], ["O", 0.6948, 0.9574, 0.9149], ["O", 0.4246, 0.8701, 0.5329], ["O", 0.7901, 0.9218, 0.6421], ["O", 0.4781, 0.5275, 0.8204], ["O", 0.8466, 0.8498, 0.1787], ["O", 0.2288, 0.8998, 0.7302], ["Sm", 0.5561, 0.0658, 0.9928], ["O", 0.7853, 0.3483, 0.4867], ["O", 0.9603, 0.3598, 0.7561], ["O", 0.0604, 0.251, 0.4125], ["O", 0.9086, 0.9359, 0.3937], ["O", 0.6512, 0.4129, 0.2277], ["Sm", 0.2882, 0.5808, 0.8827], ["Sm", 0.4997, 0.8361, 0.2268], ["Sm", 0.162, 0.3149, 0.7995], ["Sm", 0.0655, 0.5101, 0.0661], ["O", 0.0189, 0.715, 0.6944], ["Sm", 0.9643, 0.2236, 0.0826], ["Sm", 0.9645, 0.8647, 0.5728], ["O", 0.7811, 0.536, 0.7357], ["Sm", 0.2584, 0.2996, 0.086], ["O", 0.5703, 0.1157, 0.6167], ["Sm", 0.3226, 0.5345, 0.2594], ["O", 0.5797, 0.236, 0.8838], ["Sm", 0.8021, 0.5422, 0.5462], ["O", 0.0848, 0.6554, 0.9317], ["O", 0.4779, 0.4405, 0.3904], ["Sm", 0.7593, 0.0027, 0.2916], ["O", 0.4636, 0.0217, 0.8371], ["O", 0.3115, 0.7287, 0.2734], ["O", 0.6195, 0.9009, 0.3819], ["O", 0.9287, 0.3948, 0.1754], ["O", 0.9847, 0.4812, 0.524], ["O", 0.8508, 0.1853, 0.9299], ["Sm", 0.7839, 0.5108, 0.1126], ["O", 0.141, 0.1577, 0.163], ["O", 0.8911, 0.1199, 0.2246], ["O", 0.1269, 0.9885, 0.5106], ["Sm", 0.0667, 0.8283, 0.8496], ["Sm", 0.5001, 0.385, 0.9692], ["Nb", 0.1797, 0.0493, 0.6658], ["O", 0.7976, 0.1927, 0.6644], ["Sm", 0.2521, 0.2764, 0.4874], ["O", 0.3464, 0.3406, 0.6412], ["O", 0.0874, 0.7397, 0.4531], ["Sm", 0.1465, 0.5933, 0.5715]]}, "structure_after_r2scan": {"lattice_angstrom": [[11.81, -0.161, 0.014], [-0.161, 11.552, -0.044], [0.014, -0.044, 11.676]], "sites_fractional": [["O", 0.6204, 0.5895, 0.4895], ["Sm", 0.0375, 0.4289, 0.3394], ["Sm", 0.5067, 0.2774, 0.2643], ["Sm", 0.9223, 0.7431, 0.3247], ["O", 0.3263, 0.7704, 0.8782], ["O", 0.25, 0.128, 0.8057], ["O", 0.2552, 0.5839, 0.0669], ["Sm", 0.2962, 0.0433, 0.1859], ["Sm", 0.1739, 0.7584, 0.1256], ["Sm", 0.2478, 0.8417, 0.4138], ["O", 0.3221, 0.3616, 0.9073], ["O", 0.3228, 0.1029, 0.5857], ["Sm", 0.4397, 0.1942, 0.738], ["Sm", 0.7765, 0.3359, 0.845], ["O", 0.5776, 0.7164, 0.692], ["O", 0.098, 0.3232, 0.9834], ["O", 0.1576, 0.9138, 0.0147], ["O", 0.1541, 0.5047, 0.7621], ["Sm", 0.4687, 0.5094, 0.6193], ["O", 0.1549, 0.9184, 0.2646], ["Sm", 0.9717, 0.5517, 0.8009], ["Nb", 0.61, 0.539, 0.3288], ["O", 0.4174, 0.9379, 0.0725], ["O", 0.7702, 0.5939, 0.3056], ["O", 0.7331, 0.7038, 0.0161], ["Sm", 0.4704, 0.0411, 0.4615], ["O", 0.4353, 0.1811, 0.0981], ["Sm", 0.6528, 0.6264, 0.8457], ["O", 0.8363, 0.7181, 0.5018], ["Sm", 0.8279, 0.0255, 0.7947], ["O", 0.1741, 0.4163, 0.2101], ["O", 0.3571, 0.186, 0.3488], ["Sm", 0.0461, 0.07, 0.3278], ["O", 0.1265, 0.2115, 0.6327], ["O", 0.0324, 0.635, 0.2107], ["O", 0.6035, 0.3546, 0.6308], ["O", 0.6579, 0.9491, 0.1305], ["Sm", 0.3074, 0.961, 0.9097], ["O", 0.8969, 0.4712, 0.9598], ["O", 0.673, 0.4641, 0.9628], ["O", 0.0167, 0.0006, 0.726], ["Sm", 0.954, 0.2806, 0.5832], ["Sm", 0.6695, 0.8012, 0.5413], ["O", 0.6284, 0.1717, 0.4004], ["O", 0.2186, 0.4786, 0.4342], ["O", 0.3295, 0.6384, 0.6476], ["Nb", 0.6747, 0.2354, 0.5558], ["O", 0.5305, 0.6389, 0.2421], ["O", 0.9026, 0.8952, 0.939], ["Nb", 0.7757, 0.8597, 0.0338], ["O", 0.414, 0.4054, 0.1507], ["O", 0.3884, 0.9515, 0.3133], ["Sm", 0.4129, 0.8096, 0.7058], ["O", 0.6927, 0.9341, 0.9109], ["O", 0.4094, 0.8685, 0.5296], ["O", 0.7894, 0.9093, 0.6457], ["O", 0.4847, 0.5297, 0.8283], ["O", 0.8475, 0.8553, 0.1807], ["O", 0.2236, 0.9084, 0.7284], ["Sm", 0.5634, 0.06, 0.9842], ["O", 0.7907, 0.338, 0.4853], ["O", 0.9594, 0.3518, 0.7585], ["O", 0.067, 0.2547, 0.4149], ["O", 0.9066, 0.9373, 0.397], ["O", 0.6482, 0.4154, 0.2239], ["Sm", 0.2968, 0.5809, 0.8738], ["Sm", 0.4996, 0.8355, 0.2217], ["Sm", 0.1622, 0.3129, 0.8011], ["Sm", 0.0655, 0.5044, 0.0644], ["O", 0.0206, 0.7177, 0.7008], ["Sm", 0.9582, 0.2204, 0.0814], ["Sm", 0.9662, 0.8624, 0.5755], ["O", 0.7802, 0.536, 0.7375], ["Sm", 0.2568, 0.2981, 0.0874], ["O", 0.5691, 0.1191, 0.6149], ["Sm", 0.325, 0.5354, 0.2608], ["O", 0.5783, 0.2363, 0.8803], ["Sm", 0.8, 0.5318, 0.5467], ["O", 0.0699, 0.6651, 0.945], ["O", 0.4788, 0.4416, 0.3833], ["Sm", 0.7593, 0.0052, 0.2949], ["O", 0.4694, 0.0117, 0.8236], ["O", 0.3135, 0.7315, 0.264], ["O", 0.6126, 0.8999, 0.3815], ["O", 0.9288, 0.3934, 0.1767], ["O", 0.9859, 0.4776, 0.535], ["O", 0.8315, 0.1783, 0.9371], ["Sm", 0.7863, 0.5112, 0.1147], ["O", 0.1366, 0.154, 0.1635], ["O", 0.8932, 0.1261, 0.2336], ["O", 0.1286, 0.989, 0.512], ["Sm", 0.067, 0.8366, 0.8552], ["Sm", 0.5002, 0.3838, 0.9752], ["Nb", 0.1813, 0.0518, 0.6593], ["O", 0.7902, 0.1893, 0.6637], ["Sm", 0.2569, 0.2838, 0.4856], ["O", 0.3522, 0.3508, 0.6414], ["O", 0.0846, 0.737, 0.4575], ["Sm", 0.149, 0.5959, 0.5796]]}, "run_times": ["r²SCAN and HSE06 on the channel's crystal in our DFT code (4 atoms): 11 s on 16 vCPUs (Intel Xeon).", "melt, quench and vibrations of the glass with PET-MAD, 6 runs (99 atoms): 1,096 to 3,102 s each on 4 vCPUs (AMD EPYC, Intel Xeon).", "r²SCAN relaxation of the glass in our DFT code, 6 runs (99 atoms): 190 to 900 s each on 16 vCPUs (AMD EPYC, Intel Xeon).", "levels of the glass in our DFT code, once with HSE06 and twice with dielectric-dependent PBE0, 6 runs (99 atoms): 248 to 520 s each on 16 vCPUs (AMD EPYC, Intel Xeon).", "melt and quench of the insulator on the channel with PET-MAD, 10 runs (281 atoms): 1,235 to 3,147 s each on 16 vCPUs (AMD EPYC).", "r²SCAN relaxation of the stack in our DFT code, 10 runs (371 atoms): 451 to 1,126 s each on 16 vCPUs (AMD EPYC, Intel Xeon)."]}